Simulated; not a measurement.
{"formula": "YCu3Au2", "space_group": "P6/mmm", "property": "optical response and colour of a metal", "method": {"name": "r²SCAN", "program": "dft", "known_error": "In our tests on 21 metals, its reflectance near 633 nm missed the measured one by 4 percentage points in the median, but by 19 to 28 in copper, TiN and AuAl₂, and in an earlier test by 38 in VN."}, "notes": ["The spectrum is that of independent particles, without local fields or spin–orbit coupling. The free electrons' damping isn't calculated, but taken as 0.1 eV. The transitions between bands are smeared by 0.1 eV, and their lifetimes, which would smooth peaks and dips, are left out.", "A reflectance is a flat surface's at normal incidence, and the colour is that of its mirror reflection in daylight. They and ε are means over polarisations. The film is free-standing and has that mean ε, and the sunlight is AM1.5G. The sphere is far smaller than the wavelength, and a value for a range is a mean over photon energy.", "r²SCAN puts the filled d bands of Cu and Au too high, so any transitions from them begin too low, in a true metal by some tenths of an eV.", "The lowest plasmon is taken as the first energy at which ε₁ rises through zero with an ε₂ under 2, or under 5 if that zero is sharp. The strongest peak of energy loss can lie far higher."], "values": {"unscreened_plasma_energy_of_free_electrons_eV": 6.0, "least_unscreened_plasma_energy_over_polarisations_eV": 4.97, "polarisation_of_plasmon_and_onset": "along c", "lowest_plasmon_eV": 5.62, "interband_onset_eV": null, "reflectance_percent": {"450 nm": 47, "550 nm": 56, "633 nm": 61, "650 nm": 63}, "permittivity_at_633_nm": {"ε1": -7.0, "ε2": 9.4}, "interband_ε2": {"0.5 eV": 63, "0.75 eV": 56, "1 eV": 31, "1.25 eV": 15, "1.5 eV": 10, "2 eV": 9.0, "3 eV": 8.2, "5 eV": 5.4}, "plasmonic_quality_−ε1/ε2_at_633_nm": 0.74, "colour_CIELAB": {"L*": 80, "a*": 0, "b*": 9, "C*": 9}, "sunlight_absorbed_by_an_opaque_piece_percent": 31, "daylight_through_a_10_nm_film_percent": 41, "width_of_hyperbolic_range_eV": 0.0, "absorption_of_a_small_sphere_in_water_um2_per_um3": {"400 to 700 nm": 27, "700 to 1350 nm": 4.5}, "mean_interband_ε2_from_800_to_2500_nm": 34}, "structure": {"cell": {"a": 5.188, "c": 4.325}, "sites": [["Y", "1a", 0, 0, 0], ["Cu", "3g", 0.5, 0, 0.5], ["Au", "2c", "1/3", "2/3", 0]], "relaxed_in": "r²SCAN", "starting_structure": "a calculated one from the Alexandria database"}, "ground_state": {"method": "r²SCAN", "program": "dft", "energy_above_hull_meV_per_atom": 84, "magnetic_order": "none"}, "notes_on_the_results": {"notes": ["The free electrons' plasma energy is 6.00 eV (5.0 across c and 7.7 along c). The plasmon is given for light polarised along c, where the crystal conducts best. With the transitions between bands, the lowest plasmon lies at 5.62 eV, where that polarisation's ε₁ rises through zero and ε₂, with the free electrons' part, is 2.7. With such a loss a zero counts only if its width is under a fifth of its energy, and this one's width is 1.03 eV. By axis, the lowest plasmons are: none under 8 eV (a zero at 2.81 eV is too damped) across c and 5.62 eV along c.", "Up to 8 eV, the mean ε₂ of the transitions between bands has a local peak of 6.0 at 6.0 eV. For light polarised along c, the ε₂ of the transitions between bands is already over 1 at 0.3 eV, the lowest energy that is looked at, so no onset is given. A clear window, in which it stays under 1 just above the plasmon, is looked for only where the plasmon lies under 5 eV.", "At 633 nm, by axis, ε is −3.4 + 11i across c and −14 + 6.5i along c. Depending on the polarisation, it reflects 51% across c and 81% along c, a contrast of 30 points.", "Between 0.5 and 5 eV, a small sphere of it in water absorbs with its most prominent peak at 4.56 eV, where its cross-section for each volume is 89 μm² per μm³ and ε is −3.0 + 4.7i for the polarisation that absorbs most. The sphere's plasmon needs ε₁ near −3.5 and a small ε₂.", "From 4.70 eV to 5.15 eV, ε₁ is negative for one polarisation and positive for another, and that is the widest of several such stretches. But to count as hyperbolic it has to be larger in size than ε₂ in both, and no such range is 0.05 eV wide. Within that stretch it comes nearest at 4.88 eV, where ε is 0.53 + 5.8i across c and −1.5 + 4.1i along c."]}, "run_times": {"this_property": ["r²SCAN single point with independent-particle optics (6 atoms, 810 k-points, 90 bands, k·p interpolation between the k-points): 44 s on 4 vCPUs (AMD EPYC)."]}}